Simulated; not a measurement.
{"formula": "Cd3ZnTe4", "space_group": "P-43m", "property": "point defect", "of": {"defect": "Nd on Cd's site"}, "method": {"name": "HSE06 supercell at one k-point, with the atoms relaxed from where r²SCAN+rVV10 left them after a search in PBEsol, and corrected for its size, with r²SCAN+rVV10's changes of energy in a larger supercell of 96 atoms, with the 4f electrons of Nd held in the core, as many as Nd³⁺ has", "program": "VASP 6.6.1, with our DFT code for the band gap and the permittivities, and pydefect 0.10.1 for the correction", "known_error": "This sort of defect wasn't checked systematically, but donors' levels deeper than 0.1 eV were 0.3 eV from measured ones on average, and anion vacancies' 0.5 eV; any level at which the 4f shell of Nd gains or loses an electron is missing, and so is any charge that needs one; those tests had no larger supercell and no relaxation in the hybrid."}, "notes": ["Charges from +1 to −3 were calculated, in a supercell of 48 atoms whose images lie 11.1 Å apart. There, at one mean-value k-point, away from Γ, VASP relaxed 21 defect structures with PBEsol, and then, with r²SCAN+rVV10, the best at each charge that the defect held. A relaxation stops, often at its first step in the second functional, once it is predicted to gain under 4 meV more in the first or 8 meV in the second, and that gain is counted. One that runs out of steps may have up to 50 meV left. The size correction (after Kumagai and Oba) uses a static permittivity of 10.5.", "Only the nearest neighbours are listed, so longer bonds may be left out.", "A shallow level's depth isn't the hybrid's own, since the model takes its mass and permittivity from the study in r²SCAN.", "The remaining notes are on the crystal's structure and ground state.", "The gap in r²SCAN+rVV10 is typically 20 to 30% too narrow, by our tests.", "With spin–orbit coupling a gap in r²SCAN+rVV10 is usually too narrow, so it needn't be nearer the real one than the gap without."], "caution": "Some of these results are doubtful; see the notes after them.", "values": {"host_band_gap_eV": 1.71, "stable_charges": [1, 0], "transition_levels": [{"charges": "+1/0", "above_valence_band_eV": 1.7, "below_conduction_band_eV": 0.01, "kind": "shallow donor"}]}, "structure": {"cell": {"a": 6.406}, "sites": [["Cd", "3c", 0, 0.5, 0.5], ["Zn", "1a", 0, 0, 0], ["Te", "4e", 0.2393, 0.2393, 0.2393]], "relaxed_in": "r²SCAN+rVV10", "starting_structure": "an ordered model of a disordered alloy, made by putting other elements into a structure from the Materials Project or the Crystallography Open Database and relaxing it with the learned potential PET-OMat"}, "ground_state": {"method": "r²SCAN+rVV10", "program": "our DFT code", "energy_above_hull_meV_per_atom": 8, "magnetic_order": "none"}, "notes_on_the_results": {"notes": ["VASP then relaxed the perfect cell and five of the defect's structures in HSE06, on the same lattice but without dispersion forces. The perfect cell's atoms moved by up to 0.01 Å, which gained 0.01 eV, and the defect's structures were given the same moves beforehand. The valence-band top is the perfect cell's highest level, moved by r²SCAN's step from its k-point to the true top, and the gap of 1.7 eV is HSE06's by our DFT code. These values leave out spin–orbit coupling, which narrows the ground state's gap by 0.26 eV.", "With r²SCAN+rVV10, VASP also relaxed the states that are stable or nearly so in a larger supercell, of 96 atoms whose images lie 15.7 Å apart, and corrected them likewise. That changed their energies by −0.01 eV at +1. HSE06 wasn't run in that cell, and its energies at those charges are given the same changes.", "As the Fermi level rises through the gap, the defect's charge goes from +1 to 0. (+1/0) is shallow: no deeper state of its electron was found, and a hydrogen-like model with a calculated band mass of 0.11 free-electron masses binds it by roughly 0.014 eV. No negative state was found to be stable in the gap (though the crossing (+1/−1) lies only 0.41 eV inside the conduction band).", "Counting from the valence-band top, the study from r²SCAN+rVV10's energies, in the same gap, has (+1/0) shallow, about 0.014 eV from the conduction-band bottom by a hydrogen-like model.", "At a charge of +1, it has 4 Te at 2.99 Å, where Cd had 4 Te at 2.81 Å.", "The defect's own relaxation in HSE06 gained 0.01 eV at +1, 0.02 eV at 0, 0.01 eV at −1, 0.03 eV at −2 and 0.03 eV at −3.", "At a charge of −3 at least one starting structure didn't settle, or rearranged the whole cell, and is left out. The 4f electrons of Nd are held in the core, so any band edge, level or trapping that they would bring is left out."]}, "run_times": {"this_property": ["Our DFT code, r²SCAN single point, 2 runs (8 atoms): 6 s (32 k-points) and 8 s (128 k-points) on 4 vCPUs (AMD EPYC).", "Our DFT code, r²SCAN single point with band energies, 3 runs (8 atoms): from 8 s (32 k-points, bands at 19 k-points) to 10 s (5×5×5 k-mesh, bands at 4 k-points) on 4 vCPUs (AMD EPYC), summing to 26 s.", "Our DFT code, HSE06 single point with band energies (8 atoms, 54 k-points, bands at 1 k-point): 37 s on 16 vCPUs (AMD EPYC).", "Our DFT code, r²SCAN DFPT Γ-point phonons, permittivity and Born charges with their ground state (8 atoms, 5×5×5 k-mesh, 7×7×7 k-mesh for the density and further k-points of its own for the field's response): 77 s on 16 vCPUs (AMD EPYC).", "pydefect, finite-size charge corrections, 33 runs: 2 to 3 s each on 4 vCPUs, summing to 67 s.", "Its runs, timed or not, include those on the perfect crystal, and the semilocal search for the defect's structures."]}}